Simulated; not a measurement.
{"formula": "TaPt2Cu2", "space_group": "C2/m", "property": "Bader charges", "method": {"name": "r²SCAN, with Bader's analysis of the density", "program": "our DFT code", "known_error": "In our tests on over 100 crystals, our DFT code's and VASP's mean charges of an element differed by 0.01 e in the median, and by about 0.3 e at most, in perchlorates, where our DFT code's match a calculation with all the electrons."}, "notes": ["A Bader charge is not an oxidation state: in a salt it's usually smaller, and in an alloy it also counts how the atoms share the space.", "Our own script averages the atoms' charges, and gives any maximum of the density on a bond between two like atoms of a non-metal or metalloid to those atoms.", "Electrons between the atoms, as in an electride, count as an atom's unless the density has a maximum there.", "The values leave out spin–orbit coupling."], "structure": {"cell": {"a": 8.591, "b": 3.79, "c": 6.048, "beta": 133.65}, "sites": [["Ta", "2a", 0, 0, 0], ["Pt", "4i", 0.4068, 0, 0.201], ["Cu", "4i", 0.1975, 0, 0.5898]], "relaxed_in": "r²SCAN", "starting_structure": "a calculated one from the Alexandria database"}, "values": {"mean_charges_e": {"Ta": 1.66, "Pt": -0.88, "Cu": 0.05}, "mean_basin_volumes_Å3": {"Ta": 12.3, "Pt": 18.1, "Cu": 11.4}}, "ground_state": {"method": "r²SCAN", "program": "our DFT code", "energy_above_hull_meV_per_atom": 63, "magnetic_order": "none"}, "run_times": {"this_property": ["Our DFT code, r²SCAN single point with Bader charges (5 atoms, 1,296 k-points): 32 s on 4 vCPUs (AMD EPYC)."]}}